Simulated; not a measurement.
{"fragment": "CCCC", "formula": "C4", "face": "Mo(110)", "about": "Part of a survey of atoms and small clusters of C, B, Si and P, some with N or O, which a precursor or co-reactant might leave in the thermal atomic layer deposition of Mo on itself. The slab was cut from the crystal at rev-vdW-DF2's lattice (a = 3.149 Å), and is 6.7 Å thick, with its lowest 50% of atoms held. In rev-vdW-DF2's tests of this slab with Cl, CO and an adatom, a finer k-mesh than the energies' moved an energy of adsorption by up to 0.03 eV (1.5%), a wider cell (where the site was the same) by 0.02 eV (0.8%), and more held layers by 0.02 eV (0.9%), where the percentages are of those energies' mean size. ", "method": "Plane-wave PAW DFT. rev-vdW-DF2 made the structures and vibrations, from starts that learned potentials proposed, and r²SCAN+rVV10, optB88-vdW and RPBE are single points on those structures. optB88-vdW is close kin to rev-vdW-DF2, so their agreement shows little, and RPBE has no dispersion, so it binds large fragments too weakly. A star marks what is adsorbed. Each fragment is alone in its cell on a clean face, where a film that grows is crowded and rough. Energies are electronic, with no zero-point energy unless they say so. The slab is Mo64, with its lowest 32 atoms held, in a cell of 1.12 nm² by 22.5 Å, with a dipole correction. Its k-mesh is 2×2 shifted for structures and 3×3 for energies, which are extrapolated from a Gaussian smearing of 0.2 eV. Each energy had a search for lower electronic states. rev-vdW-DF2's also tested for a magnet, and the other methods have spin only where it found one. Free molecules and solids were relaxed in rev-vdW-DF2 too, in cells and meshes of their own, and each method has one cutoff for them and the slab. Atoms count as bonded within 1.22 times the sum of their covalent radii plus 0.1 Å, and hollows of different stacking aren't told apart. Wavenumbers are with the slab held still, so by the reduced mass the stretch of a bond to one of its atoms is too low, by up to about half where that atom is much the lighter.", "search": "The learned potential PET-MAD relaxed 112 starts, which were made by docking it at random sites. It then tried 64 changes to the lowest. Another learned potential relaxed 144 more starts. DFT relaxed 2 of the proposed structures.", "known_errors": ["Against 9 binding energies of H, O and small molecules on Ru, Rh and Ir, derived from measurements, the mean absolute error was 0.33 eV (29% of the mean size) in rev-vdW-DF2, 0.49 (43%) in r²SCAN+rVV10, 0.33 (29%) in optB88-vdW and 0.29 (25%) in RPBE. In rev-vdW-DF2, all of them were too strong. RPBE's error is mostly that of NH₃ and two alkanes, which it binds too weakly or not at all. In rev-vdW-DF2, 7 differences between them of over 0.2 eV (0.61 on average) were 25% off, and 100% had the right sign. So rev-vdW-DF2 missed our pass mark (0.2 eV and 25%, with differences under 50% off and 85% right in sign). Trends between faces are barely tested. No measured case had a halogen, a precursor or a large ligand, or was on Mo or a compound.", "No measured case had B, Si, P, a bare cluster or a C–C scission, and the error in an energy of formation grows with each atom.", "A random 75 early fragments were searched again, about three times as hard and from another seed. In rev-vdW-DF2 that found a state over 0.1 eV lower (3% of a mean formation energy) in 6 of them, by at most 0.8 eV. The larger ones among them had had about 50 to 65 starts on PET-MAD, where later ones have 112."], "formation_energy_eV": {"reaction": "4 CH4(g) → CCCC* + 8 H2(g)", "rev-vdW-DF2": 4.15, "r²SCAN+rVV10": 4.57, "optB88-vdW": 4.28, "RPBE": 5.38, "range": "1.23 eV, 27% of their mean size (0.42 eV without RPBE)", "signs": "agree"}, "formation_energy_per_atom_eV": {"rev-vdW-DF2": 1.04, "r²SCAN+rVV10": 1.14, "optB88-vdW": 1.07, "RPBE": 1.35}, "in_rev-vdW-DF2": {"bonded": "C to 3 Mo (×4)", "bonds_to_the_slab_Å": {"C1–Mo(s)": [2.05, 2.17, 2.2], "C2–Mo(s)": [2.24, 2.3, 2.47], "C3–Mo(s)": [2.24, 2.3, 2.47], "C4–Mo(s)": [2.05, 2.17, 2.2]}, "own_bonds_Å": {"C1–C2": 1.39, "C2–C3": 1.41, "C3–C4": 1.39}, "bader_charge_e": -2.26, "bader_charges_e": {"C1": -0.72, "C2": -0.41, "C3": -0.41, "C4": -0.72}, "work_function_eV": {"clean": 4.84, "with_it": 4.99}, "d_band_centre_of_the_bonded_atoms_when_clean_eV": -0.21, "largest_move_of_a_slab_atom_Å": 0.15, "wavenumbers_cm-1": "289 307 329 396 416 484 484 514 544 866 1263 1414", "poses_and_their_eV_above_it_on_the_structures_mesh": [["C to 3 Mo (×4)", 0.0], ["C to 3 Mo (×2); C to 2 Mo (×2)", 0.59]], "structure_Å": "C1 0.00 0.00 1.37; C2 -0.97 0.96 1.60; C3 -1.09 2.37 1.60; C4 -2.06 3.33 1.37; Mo(s) 1.31 -0.96 0.12; Mo(s) 0.47 1.69 0.04; Mo(s) -1.48 -0.91 0.08; Mo(s) -2.53 1.63 0.05; Mo(s) -0.58 4.24 0.08; Mo(s) -3.38 4.29 0.12"}, "run_times": ["a search for a fragment's poses with the learned potential PET-MAD (68 atoms): 331 s on 16 vCPUs (Intel Xeon).", "relaxations with a learned potential, and not DFT (68 atoms): 14 s on one shared H100.", "rev-vdW-DF2 relaxation of a slab, 3 runs (64 to 68 atoms): 29 to 70 s each on 16 vCPUs (AMD EPYC).", "rev-vdW-DF2 single point on a slab, with a search for lower electronic states, 3 runs (64 to 68 atoms): 19 to 314 s each on 16 vCPUs (AMD EPYC).", "r²SCAN+rVV10 single point on a slab, with a search for lower electronic states, 2 runs (64 to 68 atoms): 123 to 173 s each on 16 vCPUs (AMD EPYC).", "optB88-vdW single point on a slab, with a search for lower electronic states, 2 runs (64 to 68 atoms): 37 to 74 s each on 16 vCPUs (AMD EPYC).", "RPBE single point on a slab, with a search for lower electronic states, 2 runs (64 to 68 atoms): 32 to 63 s each on 16 vCPUs (AMD EPYC, Intel Xeon).", "rev-vdW-DF2 force constants of an adsorbate by finite differences in the DFT code (68 atoms): 673 s on 16 vCPUs (Intel Xeon)."]}